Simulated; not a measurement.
{"formula": "Tl2VHCl6", "space_group": "P2_1/c", "property": "band gap", "method": {"name": "HSE06, without phonons or spin–orbit coupling, but for the values that name the coupling", "program": "dft", "known_error": "In our tests on 44 magnetic insulators of 3d metals, HSE06 missed the measured gap, mostly an edge of absorption, by 0.7 eV on average, and was usually too wide."}, "notes": ["The least direct gap is taken within one spin.", "HSE06's band edges were sought on its k-mesh, at points where the ground state's bands lie at or near their edges, and where its own levels pointed to a narrower gap. So a place that symmetry doesn't fix is usually taken from those bands, and is only rough.", "Excitations within a partly filled d shell can absorb light far below this gap.", "That is with the moments along c, and is only an estimate, since a magnet's band edges may be other states in the two methods.", "Coordinates of k are in the reciprocal axes of the conventional cell.", "The remaining notes are on the crystal's structure and ground state.", "r²SCAN+U+rVV10 can choose the wrong magnetic order, or give one to a crystal that really has none."], "caution": "The crystal's structure or ground state is in some doubt; see the notes after the results.", "structure": {"cell": {"a": 6.26, "b": 10.401, "c": 8.528, "beta": 112.72}, "sites": [["Tl", "4e", 0.4852, 0.2148, 0.6136], ["V", "2a", 0, 0, 0], ["H", "2b", 0.5, 0, 0], ["Cl", "4e", 0.11, 0.7192, 0.5338], ["Cl", "4e", 0.2675, 0.0382, 0.8549], ["Cl", "4e", 0.2864, 0.0502, 0.2693]], "relaxed_in": "r²SCAN+U+rVV10 (U = 1 eV on V)", "starting_structure": "a calculated one from the Alexandria database"}, "values": {"band_gap_eV": 2.52, "gap_type": "indirect", "valence_top_at": "near k = (0.41, 0, −0.3)", "conduction_bottom_at": "Γ", "least_direct_gap_eV": 2.57, "least_direct_gap_at": "near k = (0.41, 0, −0.3)", "band_gap_with_spin_orbit_eV": 2.51, "sizes_of_the_largest_moments_within_atomic_spheres_μB": {"V": 1.75}}, "ground_state": {"method": "r²SCAN+U+rVV10", "program": "dft", "energy_above_hull_meV_per_atom": 29, "band_gap_eV": 1.39, "band_gap_with_spin_orbit_eV": 1.38, "magnetic_order": "ferromagnetic", "kind_of_order_is_decided_in_this_method": false}, "notes_on_the_results": {"notes": ["Both edges belong to the majority spin.", "The gap with spin–orbit coupling is HSE06's, less the 0.01 eV that the coupling takes from the gap in r²SCAN+U+rVV10 on this structure.", "The remaining notes are on the crystal's structure and ground state.", "The crystal's relaxation moved far from the starting structure.", "The magnetic order is undecided, since the lowest states are too close to rank with confidence.", "The gap depends on the order: in r²SCAN+U+rVV10 and on the same k-points, another state, with opposed spins and no net moment, has a gap that is 0.09 eV wider."]}, "run_times": {"this_property": ["HSE06 single point with band energies (20 atoms, 20 k-points, bands at 7 k-points, spin-polarised): 88 s on 16 vCPUs (Intel Xeon)."]}}